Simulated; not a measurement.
{"fragment": "SiHF", "formula": "SiHF", "face": "IrSi(011)", "about": "Part of a network of reactions for the thermal atomic layer deposition of IrSi on itself. The slab was cut from the crystal at rev-vdW-DF2's lattice (a = 5.556, b = 3.295, c = 6.265 Å), and is 7.4 Å thick, with its lowest 50% of atoms held and Si outermost. In rev-vdW-DF2 it had the lowest surface energy, by only 1 to 3%, of 38 endings of 9 low-index faces that aren't polar, each in its smallest cell, at chemical potentials midway between those of the film's equilibria with its two neighbouring solids. In rev-vdW-DF2's tests of this slab with Cl, CO and an adatom, a finer k-mesh than the energies' moved an energy of adsorption by up to 0.03 eV (1.6%), and more held layers by 0.07 eV (4.1%), where the percentages are of those energies' mean size.", "method": "Plane-wave PAW DFT. rev-vdW-DF2 made the structures and vibrations, from starts that learned potentials proposed, and r²SCAN+rVV10, optB88-vdW and RPBE are single points on those structures. optB88-vdW is close kin to rev-vdW-DF2, so their agreement shows little, and RPBE has no dispersion, so it binds large fragments too weakly. A star marks what is adsorbed. Each fragment is alone in its cell on a clean face, where a film that grows is crowded and rough. Energies are electronic, with no zero-point energy unless they say so. The slab is Ir48Si48, with its lowest 48 atoms held, in a cell of 1.57 nm² by 22.5 Å, with a dipole correction. Its k-mesh is 2×2 shifted for structures and 2×2 shifted for energies, which are extrapolated from a Gaussian smearing of 0.2 eV. Each energy had a search for lower electronic states. rev-vdW-DF2's also tested for a magnet, and the other methods have spin only where it found one. Free molecules and solids were relaxed in rev-vdW-DF2 too, in cells and meshes of their own, and each method has one cutoff for them and the slab. Atoms count as bonded within 1.22 times the sum of their covalent radii plus 0.1 Å, and hollows of different stacking aren't told apart. Wavenumbers are with the slab held still, so by the reduced mass the stretch of a bond to one of its atoms is too low, by up to about half where that atom is much the lighter.", "search": "The learned potential PET-MAD relaxed 40 starts, which were made by docking it at random sites. It then tried 16 changes to the lowest. Another learned potential relaxed 96 more starts. DFT relaxed 3 of the proposed structures.", "known_errors": ["Against 9 binding energies of H, O and small molecules on Ru, Rh and Ir, derived from measurements, the mean absolute error was 0.33 eV (29% of the mean size) in rev-vdW-DF2, 0.49 (43%) in r²SCAN+rVV10, 0.33 (29%) in optB88-vdW and 0.29 (25%) in RPBE. In rev-vdW-DF2, all of them were too strong. RPBE's error is mostly that of NH₃ and two alkanes, which it binds too weakly or not at all. In rev-vdW-DF2, 7 differences between them of over 0.2 eV (0.61 on average) were 25% off, and 100% had the right sign. So rev-vdW-DF2 missed our pass mark (0.2 eV and 25%, with differences under 50% off and 85% right in sign). Trends between faces are barely tested. No measured case had a halogen, a precursor or a large ligand, or was on Mo or a compound.", "A random 75 early fragments were searched again, about three times as hard and from another seed. In rev-vdW-DF2 that found a state over 0.1 eV lower (3% of a mean formation energy) in 6 of them, by at most 0.8 eV. The larger ones among them had had about 50 to 65 starts on PET-MAD, where later ones have 112."], "first_starts_that_became_something_else_on_PET-MAD": {"F* + H* + Si*": 4, "SiF* + H*": 3, "SiH* + F*": 1}, "formation_energy_eV": {"reaction": "HF(g) + SiH4(g) → SiHF* + 2 H2(g)", "rev-vdW-DF2": -2.6, "r²SCAN+rVV10": -2.88, "optB88-vdW": -2.55, "RPBE": -2.02, "range": "0.86 eV, 34% of their mean size (0.33 eV without RPBE)", "signs": "agree"}, "in_rev-vdW-DF2": {"bonded": "Si to 2 Ir", "bonds_to_the_slab_Å": {"Si2–Ir(s)": [2.34, 2.35]}, "own_bonds_Å": {"F1–Si2": 1.62, "Si2–H3": 1.5}, "bader_charge_e": 0.75, "bader_charges_e": {"F1": -0.86, "Si2": 2.25, "H3": -0.63}, "work_function_eV": {"clean": 4.95, "with_it": 5.03}, "d_band_centre_of_the_bonded_atoms_when_clean_eV": -2.11, "largest_move_of_a_slab_atom_Å": 0.23, "wavenumbers_cm-1": "54 116 202 264 361 551 803 823 2108", "structure_Å": "F1 0.00 0.00 2.38; Si2 -0.55 -1.13 1.35; H3 -0.99 -2.23 2.26; Ir(s) 0.67 -1.51 -0.61; Ir(s) -1.94 -0.47 -0.43"}, "run_times": ["a search for a fragment's poses with the learned potential PET-MAD (99 atoms): 216 s on 16 vCPUs (Intel Xeon).", "relaxations with a learned potential, and not DFT (99 atoms): 12 s on one shared H100.", "rev-vdW-DF2 relaxation of a slab, 4 runs (96 to 99 atoms): 55 to 135 s each on 16 vCPUs (AMD EPYC, Intel Xeon).", "rev-vdW-DF2 single point on a slab, with a search for lower electronic states, 3 runs (96 to 99 atoms): 24 to 407 s each on 16 vCPUs (AMD EPYC, Intel Xeon).", "r²SCAN+rVV10 single point on a slab, with a search for lower electronic states, 2 runs (96 to 99 atoms): 125 to 126 s each on 16 vCPUs (AMD EPYC).", "optB88-vdW single point on a slab, with a search for lower electronic states, 2 runs (96 to 99 atoms): 24 to 72 s each on 16 vCPUs (AMD EPYC, Intel Xeon).", "RPBE single point on a slab, with a search for lower electronic states, 2 runs (96 to 99 atoms): 22 to 40 s each on 16 vCPUs (AMD EPYC, Intel Xeon).", "rev-vdW-DF2 force constants of an adsorbate by finite differences in the DFT code (99 atoms): 290 s on 16 vCPUs (AMD EPYC)."]}